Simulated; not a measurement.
{"title": "A matched pair for the selective deposition of Ru: Ru(tmm)(CO)₃, with SiMe₂(tBu)(NMe₂) as the inhibitor, on Ru(0001) and on SiO₂", "precursor": "Ru(tmm)(CO)₃ [tricarbonyl(trimethylenemethane)ruthenium]", "inhibitor": "SiMe₂(tBu)(NMe₂) [(tert-butyl)(dimethylamino)dimethylsilane]", "series": ["Selective deposition: Ru(tmm)(CO)₃ [tricarbonyl(trimethylenemethane)ruthenium], after each inhibitor, on two surfaces. The first is bare Ru(0001), and the second is amorphous SiO₂ with 4.1 OH per nm²"], "method": "Plane-wave PAW DFT, on periodic slabs. Learned potentials quenched any glass and proposed the poses and paths, and r²SCAN+rVV10 refined the lowest, so it gives the structures, bond lengths and charges. The other functionals' energies are single points on those structures, with hybrids only where the slab has a gap. A lower pose or path may exist, and only a few sorts of first reaction were searched. On a layer those were up to three sorts at what is left of the surface, and one attack on the inhibitor.", "known_errors": "Such calculations failed our test of whether they predict a measured selectivity. A kinetic rule, which we fixed beforehand, turned their energies into a call of growth on one surface, on the other, or with no selectivity. It was right for 22 of 50 published cases (44%), where always saying “no selectivity” is right for 25. Of the 25 selective cases it got 6 and had 3 backwards, and it called 9 of the other 25 selective. Where all the functionals agreed it was right for 19 of 38. On 24 further cases it got 11, as does that same guess. This tests the slabs, the energies and that rule together, and says nothing of any one energy's accuracy. The simpler comparisons of rates that are given here weren't tested themselves, and neither they nor the methods' agreement should be read as a forecast of whether or where a film grows. Each surface is one small, ideal patch, which is taken to stay as it is. A rate is that of the most reactive site that was found, however scarce, so a face with few such sites can seem as reactive as one with many. Steps, grain boundaries, dirt, later reactions, the precursor's decomposition in the gas and the growth of nuclei are left out, so a ratio of first steps' rates isn't a film's selectivity. This method's transition states missed our check against measurements: r²SCAN+rVV10 put 18 of 19, mostly of small molecules on silicon and metals, lower against the gas than experiments do, and was off by 0.38 eV on average (76% of their mean size, or 3.7 decades in a rate at 250 °C), and rev-vdW-DF2 by 0.30 eV (59%). A second check judged r²SCAN+rVV10's mean errors by pass marks that we fixed beforehand. Its measurements are mostly of small molecules, and its desorptions mostly of weakly bound ones, near 200 K. The 55 free-energy barriers to desorption from metals were 22% off, mostly too high, which passes, but is no better than guessing one value for all (rev-vdW-DF2 was 30% off, mostly too low, and misses). Without Au and Ag r²SCAN+rVV10's error is 32%, which would miss. The 31 on bare oxides and graphite were 18% off, which passes (rev-vdW-DF2 was 29% off, and misses). The 20 prefactors of desorption were 1.5 decades off, mostly too high, which only just passes, but is no better than guessing one value for all. The 16 free-energy barriers to a first reaction on metals were 26% off, mostly too low, which misses (rev-vdW-DF2 was 26% off, mostly too low, and misses). The 14 free-energy barriers to a layer's decomposition on metals were 51% off, mostly too high, which misses, and is no better than guessing one value for all (rev-vdW-DF2 was 50% off, and misses). The worst was four times too high, in a perfect layer that left its fragments no free site, and 3 more layers gave no value. The 10 chances that a precursor reacts at a collision were 4.2 decades off, too high in 8, which misses, and is no better than guessing one value for all (rev-vdW-DF2 was 4.0 decades off, too high in 8, and misses). About half of those references are our estimates from the dose that saturates a face, whereas the calculation is for its best site. The 12 chances that H₂ or CH₄ reacts at a collision with a metal were 1.6 decades off, too high in 12, which passes (rev-vdW-DF2 was 1.0 decades off, too high in 10, and passes). The 43 full layers' densities were 27% off, which misses. On metals the outcome was right for 42 of 43 molecules that react on heating, and 18 of 27 that leave whole, which misses. Another 5 of its slowest cases hadn't ended. No rate was checked for a precursor of Mo, Ru or Hf, on a native oxide, or for any precursor on a layer. The SiO₂ slab isn't in its lowest form. The values here count from the slab as it was prepared, unless they say otherwise.", "definitions": "Energies are electronic ones, in eV, with no zero-point term. A binding energy, a top and a reaction energy count from the surface and the molecule apart, and are negative where they lie lower. A reaction's top is its highest saddle, or what stands in for one, and its products may lie higher still. Its barrier is that top above the whole molecule's bound state, as it's given. No barrier was searched between that state and the gas or a path's start, so the desorption barrier is taken as the binding's size. A reaction's values are those of the site where its path was followed, and its product may lie lower at another. A table of the fastest reaction's rates takes each method's own fastest at each temperature. But on a layer each reaction's way in from the gas was followed too, and gives the top where it's the harder step. A layer's loss counts from the intact layer, with any co-reactant apart. It's that of one of the better-held molecules, so a weaker one may go sooner, and the last ones later. A method that has no value for it is given r²SCAN+rVV10's in the fates. Those and the uptakes are a freshly dosed layer's, before any co-reactant. A star marks what is bound to the surface, and ·H a molecule or ligand that has taken up a hydrogen.", "rates": {"about": "Rates are by transition-state theory, from each named method's energies on r²SCAN+rVV10's structures, with a value for each temperature. The spread is the range of the methods' logarithms. rev-vdW-DF2 and optB88-vdW are close kin, so their agreement shows little. Gases are ideal, with their translation, rigid rotation, symmetry number and spin. Calculated vibrations are r²SCAN+rVV10's harmonic ones, of the whole molecule and of the surface's light atoms that it engages. A small imaginary one counts as real, and any under 50 cm⁻¹ is raised to that. Estimated vibrations come from a rule of ours, which turns a gas's rigid motions into soft vibrations and is fitted to calculated ones, so their prefactors are only typical ones. On 919 calculated states, most of them outside that fit, it misses the free energy's thermal part by 12% on average (about 13-fold in a rate at 280 °C), and by far more with bulky ligands, so it's shifted to match a like calculated state where there is one. For a bulky precursor that is bonded or reacting on an insulator's layer, that shift instead comes from fits of ours to how tightly its structure is held, made on about 4,000 calculated states. With each face left out in turn, they miss those states' thermal part by 5% on average (about threefold in a rate at 250 °C). They're less sure in the most crowded states, and at a top that is no saddle. On a conductor's layer the same fits are used, and are less sure, since they were made on insulators. They're corrected there by half of their mean miss on the clean face, for that precursor or else for others. Every site is taken to cover 0.2 nm², to match the calculated one, to ignore its neighbours and to trap each molecule that strikes it while it's empty. Desorption follows from that by detailed balance. “At once” marks a constant over kT/h, about 10¹³ s⁻¹, where this theory fails and no spread is given. A reaction's rate is how fast an unreacted site is converted for good, if that were its only reaction. A product can fall back until its by-product leaves, or until a further step uses it up, which is assumed to take a second. Only the time that a site spends unreacted is counted, unless a reaction's note says otherwise, so a rate can exceed that step's. A reaction with no barrier, whose product lies below the bound molecule, is taken straight from the gas, with no wait as that molecule, so its rate is an upper limit. A layer's group that leaves as a molecule counts as lost only once it's in the gas. An H atom that splits off an arriving molecule on a metal is assumed not to return. The rate includes the wait for a molecule, so it can't exceed the collisions, and methods that all reach that limit may still differ on the barrier. Tunnelling, other conformers and a weakly bound molecule's free gliding are left out, so the spread isn't the whole error. These are single steps on an ideal face, and not rates of growth.", "celsius": [150, 250, 350], "pressures_Pa": {"precursor": 10, "inhibitor": 100}}, "surfaces": {"Ru(0001)": {"is": "bare Ru(0001)", "work_function_eV": {"r²SCAN+rVV10": 5.15}}, "SiO₂": {"is": "amorphous SiO₂ with 4.1 OH per nm²", "note": "This is one patch of 1.5 nm² of one glass, whose sites differ from each other and from other patches'. It has strained small rings, and hollows about 5 Å deep.", "its_form_here": "These are the values of another form of the surface, 0.02 eV below the prepared one in r²SCAN+rVV10, to which it relaxed once a molecule was taken off.", "slab's_band_edges_from_the_vacuum_eV": {"r²SCAN+rVV10": {"highest_filled": -7.92, "lowest_empty": -1.73}, "HSE06-D3(BJ)": {"highest_filled": -8.86, "lowest_empty": -1.55}}}}, "precursor_on_the_clean_surfaces": {"Ru(0001)": {"doubts": ["Some of these results are doubtful; see the notes after them."], "whole_molecule": {"held_by": "10 bonds between its C and the face's Ru, 3 bonds between its Ru and the face's Ru and 1 bond between its O and the face's Ru", "shortest_distances_Å": {"its C to the face's Ru": 2.0, "its Ru to the face's Ru": 2.66, "its O to the face's Ru": 2.19}, "its_most_stretched_bond": "Ru–C, by 61%", "bader_charge_of_the_bound_molecule_e": -1.39, "binding_energy_eV": {"r²SCAN+rVV10": -4.17, "rev-vdW-DF2": -3.54, "optB88-vdW": -3.2, "spread": "0.97 eV (23%)"}, "vibrations": "calculated", "desorption": {"log10_prefactor_per_second_at_250_C": 18.9, "log10_rate_constant_per_second": {"r²SCAN+rVV10": [-32.3, -22.5, -15.8], "rev-vdW-DF2": [-24.7, -16.3, -10.7], "optB88-vdW": [-20.7, -13.1, -8.0], "spread": [11.6, 9.4, 7.8]}}}, "fastest_reaction_by_r²SCAN+rVV10_at_250_C": {"equation": "Ru(tmm)(CO)₃ → C₇H₅O₃Ru* + H*, by C–H scission", "doubts": ["Its top is the highest structure on the lowest way through all that DFT's search calculated, and may be no true saddle.", "Some of these results are doubtful; see the notes after them."], "sort": "scission of one of its C–H bonds", "lengths_at_its_top_Å": {"C–H, parting": 1.57}, "bader_charge_of_the_gas's_atoms_at_its_end_e": -1.74, "reaction_energy_eV": {"r²SCAN+rVV10": -4.55, "rev-vdW-DF2": -3.88, "optB88-vdW": -3.49, "spread": "1.06 eV (23%)"}, "vibrations": "calculated", "log10_prefactor_per_second_at_250_C": 13.1, "notes_on_the_results": {"doubts": ["An approximate top stands in for its transition state, so its rate is rough."]}}, "other_reactions": [{"equation": "Ru(tmm)(CO)₃ → Ru(tmm)(CO)₂* + CO*", "doubts": ["Some of these results are doubtful; see the notes after them."], "r²SCAN+rVV10": {"reaction_energy_eV": -4.26}, "notes_on_the_results": {"doubts": ["At 250 °C its product mostly falls back.", "Its top has no imaginary vibration among the atoms that were moved, so it's very flat, or needs more of the face to move.", "Its reaction energy is that of a lower form of the product, to which no way was calculated."]}}], "notes_on_the_results": {"doubts": ["The bound molecule has a bond far longer than in the gas (Ru–C, by 61%), so it's only loosely called whole. Its binding, and the barriers that count from it, are those of a molecule that has already opened or partly come apart."]}}, "SiO₂": {"cell": "1.45 nm², 101 atoms before the gas, 1×1 k-points and 540 eV", "whole_molecule": {"held_by": "1 hydrogen bond between its O and the face's H", "shortest_distances_Å": {"its O to the face's H": 2.04}, "bader_charge_of_the_bound_molecule_e": 0.04, "binding_energy_eV": {"r²SCAN+rVV10": -0.86, "rev-vdW-DF2": -0.73, "optB88-vdW": -1.06, "HSE06-D3(BJ)": -0.93, "ωB97M-V": -0.89, "spread": "0.33 eV (38%)"}, "vibrations": "calculated", "desorption": {"log10_prefactor_per_second_at_250_C": 17.6, "log10_rate_constant_per_second": {"r²SCAN+rVV10": [8.8, 10.5, 11.6], "rev-vdW-DF2": [11.7, 12.7], "optB88-vdW": [6.3, 8.5, 9.9], "HSE06-D3(BJ)": [7.9, 11.0], "ωB97M-V": [8.4, 10.2, 11.4]}}}, "fastest_reaction_by_r²SCAN+rVV10_at_250_C": {"equation": "O–H* + Ru(tmm)(CO)₃ → O–Ru(CO)₃(tmm·H)*", "doubts": ["Some of these results are doubtful; see the notes after them."], "sort": "addition of the face's O–H to its tmm ligand and its Ru", "lengths_at_its_top_Å": {"O–H, parting": 1.51, "H–C, forming": 1.3, "Ru–O, forming": 3.41}, "bader_charge_of_the_gas's_atoms_at_its_end_e": 0.73, "reaction_energy_eV": {"r²SCAN+rVV10": -1.23, "rev-vdW-DF2": -1.05, "optB88-vdW": -1.39, "HSE06-D3(BJ)": -1.19, "ωB97M-V": -1.33, "spread": "0.34 eV (28%)"}, "vibrations": "calculated", "log10_prefactor_per_second_at_250_C": 12.0, "notes_on_the_results": {"doubts": ["By r²SCAN+rVV10 at 250 °C its product mostly falls back, so its rate rests on the assumed further step, and would be higher if that is quicker.", "Its reaction energy is that of a lower form of the product, to which no way was calculated."]}}, "other_reactions": [{"equation": "Ru(tmm)(CO)₃ → Ru(tmm)(CO)₂* + CO", "doubts": ["Some of these results are doubtful; see the notes after them."], "r²SCAN+rVV10": {"reaction_energy_with_the_by_product_in_the_gas_eV": 0.93}, "notes_on_the_results": {"doubts": ["Its saddle is very loose, or another motion's."]}}]}}, "inhibitor_on_the_clean_surfaces": {"Ru(0001)": {"whole_molecule": {"held_by": "1 bond between its N and the face's Ru", "shortest_distances_Å": {"its N to the face's Ru": 2.41}, "its_most_stretched_bond": "Si–N, by 5%", "bader_charge_of_the_bound_molecule_e": 0.03, "binding_energy_eV": {"r²SCAN+rVV10": -1.36, "rev-vdW-DF2": -0.98, "optB88-vdW": -1.03, "spread": "0.38 eV (28%)"}, "vibrations": "calculated", "desorption": {"log10_prefactor_per_second_at_250_C": 19.8, "log10_rate_constant_per_second": {"r²SCAN+rVV10": [3.9, 7.0, 9.0], "rev-vdW-DF2": [8.5, 10.7, 12.2], "optB88-vdW": [7.9, 10.2, 11.7], "spread": [4.6, 3.7, 3.2]}}}, "fastest_reaction_by_r²SCAN+rVV10_at_250_C": {"equation": "SiMe₂(tBu)(NMe₂) → C₈H₂₀NSi* + H*, by C–H scission", "doubts": ["Some of these results are doubtful; see the notes after them."], "sort": "scission of one of its C–H bonds", "lengths_at_its_top_Å": {"C–H, parting": 1.43}, "bader_charge_of_the_gas's_atoms_at_its_end_e": -0.6, "reaction_energy_eV": {"r²SCAN+rVV10": -2.22, "rev-vdW-DF2": -1.76, "optB88-vdW": -1.65, "spread": "0.57 eV (26%)"}, "vibrations": "calculated", "log10_prefactor_per_second_at_250_C": 12.6, "notes_on_the_results": {"doubts": ["Its reaction energy is that of a lower form of the product, to which no way was calculated."]}}, "other_reactions": [{"equation": "SiMe₂(tBu)(NMe₂) → SiMe₂(tBu)* + NMe₂*", "doubts": ["Some of these results are doubtful; see the notes after them."], "r²SCAN+rVV10": {"reaction_energy_eV": -2.34}, "notes_on_the_results": {"doubts": ["On its path the molecule comes near its periodic image, so the values include that contact.", "A path with a saddle 1.21 eV lower was passed over, for its poorer product or its other stages.", "Its reaction energy is that of a lower form of the product, to which no way was calculated."]}}]}, "SiO₂": {"cell": "1.45 nm², 101 atoms before the gas, 1×1 k-points and 540 eV", "whole_molecule": {"held_by": "1 hydrogen bond between its N and the face's H", "shortest_distances_Å": {"its N to the face's H": 1.64}, "its_most_stretched_bond": "Si–N, by 4%", "bader_charge_of_the_bound_molecule_e": 0.11, "binding_energy_eV": {"r²SCAN+rVV10": -1.06, "rev-vdW-DF2": -1.01, "optB88-vdW": -1.28, "HSE06-D3(BJ)": -1.14, "ωB97M-V": -1.05, "spread": "0.27 eV (25%)"}, "vibrations": "calculated", "desorption": {"log10_prefactor_per_second_at_250_C": 19.4, "log10_rate_constant_per_second": {"r²SCAN+rVV10": [7.9, 10.1, 11.6], "rev-vdW-DF2": [8.5, 12.0], "optB88-vdW": [5.2, 7.9], "HSE06-D3(BJ)": [6.9, 9.3, 10.9], "ωB97M-V": [8.0, 10.2, 11.7]}}}, "fastest_reaction_by_r²SCAN+rVV10_at_250_C": {"equation": "O–H* + SiMe₂(tBu)(NMe₂) → O–SiMe₂(tBu)* + HNMe₂", "doubts": ["Some of these results are doubtful; see the notes after them."], "sort": "exchange of its NMe₂ with the face's O–H", "lengths_at_its_top_Å": {"O–H, parting": 1.69, "H–N, forming": 1.04, "Si–O, forming": 2.39}, "reaction_energy_with_the_by_product_in_the_gas_eV": {"r²SCAN+rVV10": -1.12, "rev-vdW-DF2": -1.01, "optB88-vdW": -1.21, "HSE06-D3(BJ)": -1.19, "ωB97M-V": -1.14, "spread": "0.20 eV (18%)"}, "desorption_barrier_of_the_by_product_eV": {"r²SCAN+rVV10": 0.4, "rev-vdW-DF2": 0.34, "optB88-vdW": 0.49, "HSE06-D3(BJ)": 0.4, "ωB97M-V": 0.41, "spread": "0.15 eV (37%)"}, "vibrations": "calculated", "log10_prefactor_per_second_at_250_C": 12.0, "notes_on_the_results": {"doubts": ["Another proposed path, which might be lower, came to nothing in DFT."]}}}}, "inhibitor_layers": {"Ru(0001)": {"form": "a layer of SiC₈H₂₀N from SiMe₂(tBu)(NMe₂), held by C–Ru and N–Ru bonds (SiMe₂(tBu)(NMe₂) → SiC₈H₂₀N* + ½ H₂)", "molecules_in_the_cell": 3, "molecules_per_nm2": 1.9, "height_Å": 6.8, "bonds_to_the_face": {"C–Ru": {"for_each_molecule": 2.0, "mean_Å": 2.25}, "N–Ru": {"for_each_molecule": 1.0, "mean_Å": 2.37}}, "share_of_the_face_hidden_from_above": 0.89, "widest_opening_from_above_Å": 1.7, "widest_opening_with_one_missing_Å": 6.9, "energy_of_adding_the_first_eV": {"r²SCAN+rVV10": -1.62, "rev-vdW-DF2": -1.28, "optB88-vdW": -1.25, "spread": "0.37 eV (23%)"}, "loss_by_heat": {"equation": "C₈H₂₀NSi* → CH₂* + C₇H₁₈NSi*", "doubts": ["Only the scission of one of each molecule's Si–C bonds was searched. Its other bonds may part far sooner.", "Some of these results are doubtful; see the notes after them."], "reaction_energy_eV": {"r²SCAN+rVV10": 0.22, "rev-vdW-DF2": 0.26, "optB88-vdW": 0.34, "spread": "0.12 eV (55%)"}, "vibrations": "calculated and estimated", "log10_rate_of_crossing_its_top_per_molecule_per_second": {"r²SCAN+rVV10": [7.0, 8.2, 8.9], "rev-vdW-DF2": [7.2, 8.3, 9.0], "optB88-vdW": [6.6, 7.8, 8.7], "spread": [0.6, 0.5, 0.3]}, "notes_on_the_results": {"doubts": ["By r²SCAN+rVV10 at 250 °C its product mostly falls back, so its rate of crossing is an upper limit on its decomposing by this path.", "In C₈H₂₀NSi* → CH₂* + C₇H₁₈NSi* nothing was followed to the gas. Its products lie where the path ended, which may be far above their lowest places. So the molecule may decompose nearly as fast as it crosses that top."]}}}, "SiO₂": {"form": "a layer of SiC₆H₁₅ from SiMe₂(tBu)(NMe₂), held by Si–O bonds, in place of some of the face's H (SiMe₂(tBu)(NMe₂) + H* → SiC₆H₁₅* + C₂H₇N)", "molecules_in_the_cell": 3, "molecules_per_nm2": 2.1, "height_Å": 4.3, "bonds_to_the_face": {"Si–O": {"for_each_molecule": 1.0, "mean_Å": 1.68}}, "share_of_the_face_hidden_from_above": 0.77, "widest_opening_from_above_Å": 5.0, "widest_opening_with_one_missing_Å": 5.1, "face's_protons_left_in_the_cell": {"O–H": 3}, "energy_of_adding_the_first_eV": {"r²SCAN+rVV10": -1.19, "rev-vdW-DF2": -1.12, "optB88-vdW": -1.3, "HSE06-D3(BJ)": -1.28, "ωB97M-V": -1.2, "spread": "0.18 eV (15%)"}, "loss_by_heat": {"equation": "C₆H₁₅OSi* + H* → C₆H₁₆OSi", "doubts": ["Some of these results are doubtful; see the notes after them."], "reaction_energy_with_the_by_product_in_the_gas_eV": {"r²SCAN+rVV10": 2.5, "rev-vdW-DF2": 2.22, "optB88-vdW": 2.57, "HSE06-D3(BJ)": 2.59, "ωB97M-V": 2.55, "spread": "0.37 eV (15%)"}, "vibrations": "calculated", "log10_rate_per_molecule_per_second": {"r²SCAN+rVV10": [-8.5, -3.1, 0.6], "rev-vdW-DF2": [-5.1, -0.4, 2.7], "optB88-vdW": [-9.4, -3.8, 0.0], "HSE06-D3(BJ)": [-9.6, -4.0, -0.2], "ωB97M-V": [-9.1, -3.5, 0.2], "spread": [4.5, 3.6, 2.9]}, "notes_on_the_results": {"doubts": ["The layer is crowded, in that its weakest molecule gains 0.4 eV less than a lone one in r²SCAN+rVV10. Any one molecule's loss can relieve that, so a fast loss may only thin the layer."]}}}}, "precursor_on_a_full_layer": {"Ru(0001)": {"note": "These take the layer as given, though r²SCAN+rVV10 doesn't show it to stay at 150 or 250 or 350 °C.", "not_searched": ["No attack on the inhibitor was searched, since none of the usual sorts suits it and this precursor."], "whole_molecule": {"held_by": "no bond or hydrogen bond, going by distances", "shortest_distances_Å": {"its O to an inhibitor's H": 2.59}, "height_of_its_Ru_above_the_undisturbed_layer's_highest_heavy_atom_Å": 1.4, "bader_charge_of_the_bound_molecule_e": -0.01, "binding_energy_eV": {"r²SCAN+rVV10": -0.63, "rev-vdW-DF2": -0.54, "optB88-vdW": -0.79, "spread": "0.25 eV (40%)"}, "vibrations": "estimated", "desorption": {"log10_prefactor_per_second_at_250_C": 17.6, "log10_rate_constant_per_second": {"r²SCAN+rVV10": [11.4, 12.6, "at once"], "rev-vdW-DF2": [12.5, "at once", "at once"], "optB88-vdW": [9.5, 11.1, 12.1], "spread": [3.0, null, null]}}}, "fastest_reaction_by_r²SCAN+rVV10_at_250_C": {"equation": "Ru(tmm)(CO)₃ → C₇H₅O₃Ru* + H*, by C–H scission", "doubts": ["Some of these results are doubtful; see the notes after them."], "sort": "scission of one of its C–H bonds", "lengths_at_its_top_Å": {"C–H, parting": 1.47}, "reaction_energy_eV": {"r²SCAN+rVV10": -0.27, "rev-vdW-DF2": 0.17, "optB88-vdW": 0.05, "spread": "0.44 eV (163%)"}, "vibrations": "estimated", "log10_prefactor_per_second_at_250_C": 11.7, "notes_on_the_results": {"doubts": ["By r²SCAN+rVV10 at 250 °C its H could return within a second, so its rate holds only if that H is carried off.", "Its saddle wasn't followed down to the reactants and the products.", "The search moved inhibitors by up to 3.7 Å across the face, and the energies include that. No barrier to those moves was calculated, so the layer may block more than this shows."]}}, "notes_on_the_results": {"doubts": ["The whole precursor binds more strongly once it has entered between the inhibitors, which is listed as a reaction."]}}, "SiO₂": {"note": "These take the layer as given, though r²SCAN+rVV10 doesn't show it to stay at 350 °C.", "cell": "1.45 nm², with 164 atoms in the slab and its layer, 1×1 k-points and a cutoff of 540 eV", "not_searched": ["No attack on the inhibitor was searched, since none of the usual sorts suits it and this precursor."], "whole_molecule": {"held_by": "no bond or hydrogen bond, going by distances", "shortest_distances_Å": {"its H to the face's O": 2.43}, "height_of_its_Ru_above_the_undisturbed_layer's_highest_heavy_atom_Å": 0.4, "bader_charge_of_the_bound_molecule_e": -0.02, "binding_energy_eV": {"r²SCAN+rVV10": -0.65, "rev-vdW-DF2": -0.58, "optB88-vdW": -0.91, "HSE06-D3(BJ)": -0.69, "ωB97M-V": -0.74, "spread": "0.33 eV (51%)"}, "vibrations": "estimated", "desorption": {"log10_prefactor_per_second_at_250_C": 17.6, "log10_rate_constant_per_second": {"r²SCAN+rVV10": [11.1, 12.3, "at once"], "rev-vdW-DF2": [12.0, "at once", "at once"], "optB88-vdW": [8.1, 9.9, 11.1], "HSE06-D3(BJ)": [10.7, 12.0, 12.9], "ωB97M-V": [10.1, 11.5, 12.5], "spread": [3.9, null, null]}}}}}, "precursor_on_a_layer_with_one_molecule_missing": {"Ru(0001)": {"note": "These take the layer as given, though r²SCAN+rVV10 doesn't show it to stay at 150 or 250 or 350 °C.", "not_searched": ["No further reaction was searched, since in the learned potential the precursor reacts freely with the face itself."], "whole_molecule": {"held_by": "bonding of its C to the face's Ru, bonding of its Ru to the face's Ru and bonding of its O to the face's Ru", "shortest_distances_Å": {"its Ru to the face's Ru": 2.59, "its C to the face's Ru": 2.0}, "height_of_its_Ru_above_the_undisturbed_layer's_highest_heavy_atom_Å": -3.5, "bader_charge_of_the_bound_molecule_e": -1.54, "binding_energy_eV": {"r²SCAN+rVV10": -3.33, "rev-vdW-DF2": -2.72, "optB88-vdW": -2.54, "spread": "0.79 eV (24%)"}, "vibrations": "estimated", "desorption": {"log10_prefactor_per_second_at_250_C": 19.8, "log10_rate_constant_per_second": {"r²SCAN+rVV10": [-19.5, -12.0, -6.9], "rev-vdW-DF2": [-12.3, -6.1, -2.0], "optB88-vdW": [-10.1, -4.4, -0.5], "spread": [9.4, 7.6, 6.4]}}}, "fastest_reaction_by_r²SCAN+rVV10_at_250_C": {"equation": "Ru(tmm)(CO)₃ → its products* (Ru–C parted)", "doubts": ["Some of these results are doubtful; see the notes after them."], "sort": "the reaction of a pose as DFT relaxed it", "reaction_energy_eV": {"r²SCAN+rVV10": -3.68, "rev-vdW-DF2": -3.09, "optB88-vdW": -3.18, "spread": "0.59 eV (16%)"}, "vibrations": "estimated", "notes_on_the_results": {"doubts": ["No barrier was found on the path to its product, so its rate is an upper limit.", "That nothing hinders its way from the gas is the learned potential's finding alone."]}}, "other_reactions": [{"equation": "Ru(tmm)(CO)₃ → Ru(tmm)(CO)₂* + CO*", "doubts": ["Some of these results are doubtful; see the notes after them."], "r²SCAN+rVV10": {"reaction_energy_eV": -4.01}, "notes_on_the_results": {"doubts": ["Its saddle wasn't followed down to the reactants and the products."]}}]}, "SiO₂": {"note": "These take the layer as given, though r²SCAN+rVV10 doesn't show it to stay at 350 °C.", "cell": "1.45 nm², with 143 atoms in the slab and its layer, 1×1 k-points and a cutoff of 540 eV", "not_searched": ["No attack on the inhibitor was searched, since none of the usual sorts suits it and this precursor."], "whole_molecule": {"held_by": "no bond or hydrogen bond, going by distances", "shortest_distances_Å": {"its H to the face's Si": 2.91}, "height_of_its_Ru_above_the_undisturbed_layer's_highest_heavy_atom_Å": -0.6, "bader_charge_of_the_bound_molecule_e": -0.01, "binding_energy_eV": {"r²SCAN+rVV10": -0.66, "rev-vdW-DF2": -0.56, "optB88-vdW": -0.88, "HSE06-D3(BJ)": -0.69, "ωB97M-V": -0.75, "spread": "0.32 eV (48%)"}, "vibrations": "estimated", "desorption": {"log10_prefactor_per_second_at_250_C": 17.6, "log10_rate_constant_per_second": {"r²SCAN+rVV10": [11.0, 12.3, 13.1], "rev-vdW-DF2": [12.2, "at once", "at once"], "optB88-vdW": [8.4, 10.2, 11.3], "HSE06-D3(BJ)": [10.7, 12.0, 12.9], "ωB97M-V": [10.0, 11.5, 12.4], "spread": [3.8, null, null]}}}, "other_reactions": [{"equation": "Ru(tmm)(CO)₃ → Ru(tmm)(CO)₂* + CO", "r²SCAN+rVV10": {"reaction_energy_with_the_by_product_in_the_gas_eV": 1.14}}]}}, "comparison": {"about": "These are calculated steps on ideal slabs, and no forecast of whether or where a film grows, even where the methods agree. A rule that we built on such steps called 22 of 50 published cases of selective deposition rightly (44%), where always saying “no selectivity” gets 25. What follows comes from the same states as the rates above. The precursor's uptake is how often an empty site gains it for at least a second. Where the bound molecule stays that long, every collision is assumed to count, less any that a calculated saddle before that state turns back. Otherwise it's the collisions times the chance of its likeliest reaction that leaves its central atom there. It has a range where a product can fall back or carry that atom off, or where the whole molecule, if it ignored its neighbours, would fill most sites but leaves within a second, as the further step that uses that state up takes a second or no time. Where r²SCAN+rVV10 has a by-product leave within that second, its calculated exit is the further step, and gives no range. By our own criterion the inhibitor stays where a lone molecule takes the layer's form within 100 s at 100 Pa, and then can't return to the gas within a second. A form that loses an H to a metal, or an acidic one to a bare metallic nitride's N or a metal's adsorbed O (whose hop to the metal is assumed), stays instead unless it's over 0.2 eV uphill in free energy, with that H adsorbed or gone as H₂ at 0.1 Pa, and always where we lack the H's energy. The layer is then taken to be complete, unless heat removes one of its molecules, or takes one over the top of a scission on a metal (other than a β hydrogen's), within a second, which may only thin it, and the precursor then has no rate. Nor has it where a form that wouldn't last crosses such a top, or loses one of two fragments other than H, sooner than it returns to the gas. Otherwise, where no form stays the surface is taken to be clean, though a few molecules may still break there, and where only another form does, whose layer wasn't calculated, the precursor has no rate. A layer is full by our own cut-off on what a further molecule gains, and a missing molecule's site is as it was before the inhibitor came. Further bonds, cross-links and reactions of a molecule's leftover ligands are left out, and only a few sorts of loss were searched. A form that has given off a by-product is assumed not to return, though on a hydroxylated oxide it might, by taking a neighbouring OH's proton.", "the_inhibitor's_fate": {"Ru(0001)": {"note": "These leave out a possible way of decomposing, which wasn't searched.", "r²SCAN+rVV10": ["thins or decomposes", "thins or decomposes", "thins or decomposes"], "rev-vdW-DF2": ["thins or decomposes", "thins or decomposes", "thins or decomposes"], "optB88-vdW": ["thins or decomposes", "thins or decomposes", "thins or decomposes"]}, "SiO₂": {"r²SCAN+rVV10": ["stays", "stays", "thins or decomposes"], "rev-vdW-DF2": ["stays", "stays", "thins or decomposes"], "optB88-vdW": ["stays", "stays", "stays"], "HSE06-D3(BJ)": ["stays", "stays", "stays"], "ωB97M-V": ["stays", "stays", "thins or decomposes"]}}, "log10_of_the_precursor's_uptake_on_Ru(0001)_over_that_on_SiO₂": {"without the inhibitor": {"r²SCAN+rVV10": [7.6, 8.0, "7.0 to 9.6"], "rev-vdW-DF2": [8.5, "7.9 to 9.6", "7.5 to 11.0"], "optB88-vdW": [4.5, "4.7 to 6.4", "4.8 to 8.3"], "spread": [4.0, 3.3, 2.7]}}, "at_250_C": {"the inhibitor": "By r²SCAN+rVV10, on Ru(0001) the inhibitor thins or decomposes, and on SiO₂ it stays. On Ru(0001) heat breaks up a better-held molecule of the layer in very roughly 10^-8 s (C₈H₂₀NSi* → CH₂* + C₇H₁₈NSi*, +0.2 eV), though its fragments may rejoin. What that leaves can differ from the calculated gap. On SiO₂ one more molecule would still lower the free energy, by about 0.2 eV, so a real layer may be denser, and may block better. On SiO₂ no rate is given for the layer's loss by H₂.", "without the inhibitor": "By r²SCAN+rVV10, on Ru(0001) the precursor binds by 4.2 eV and stays, and is assumed to be taken up at every collision, which is an upper limit, as any barrier on its way in is left out. On Ru(0001) its bound state already has a bond far longer than in the gas, and so is partly reacted. On SiO₂ the precursor is taken up by reacting (O–H* + Ru(tmm)(CO)₃ → O–Ru(CO)₃(tmm·H)*), at about 10^-4 s⁻¹. Its calculated uptake is at least tenfold faster on Ru(0001) by all 3 methods."}}, "run_times": {"about": "Measured hours of all the calculations that this pair draws on, most of which other records share. A card is a GPU.", "programs": ["dft", "dft", "PET-MAD-S 1.6.0", "dft-python", "simple-dftd3 1.7"], "r²SCAN+rVV10": {"core_hours": 1667.52}, "rev-vdW-DF2": {"core_hours": 214.28}, "optB88-vdW": {"core_hours": 206.77}, "HSE06-D3(BJ)": {"core_hours": 59.76, "card_hours": 0.06}, "ωB97M-V": {"core_hours": 108.94, "card_hours": 0.13}, "searches, and other runs": {"core_hours": 537.92, "card_hours": 0.25}}}